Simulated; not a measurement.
{"formula": "InUCl4", "space_group": "C2/c", "property": "electric field gradients and quadrupole couplings", "method": {"name": "r²SCAN+U (U = 1 eV on uranium)", "program": "dft", "known_error": "In our tests on 74 crystals, none a known magnet or with a U, 83 quadrupole couplings lay typically 10% from the measured ones, but small ones can be far off, and in four salts with nearly degenerate d orbitals Fe's Mössbauer splittings were mostly 1.6 to 3 times too large."}, "notes": ["The gradients are for atoms at rest. Vzz is the tensor's principal value of largest size. A coupling is the size of eQVzz/h, for the isotope's tabulated quadrupole moment Q (Stone, IAEA, INDC(NDS)-0833, 2021). A site's number counts its element's sites in the structure's order.", "Spin–orbit coupling is left out, which can move the gradients at and beside In and U. In our tests it moved some heavy elements' by next to nothing, and Bi's in Bi₂Se₃ by over half.", "The gradients are those of the magnetic state, whose order, uneven filling of the orbitals or slight distortion can give a site a gradient or an asymmetry that the structure's symmetry forbids. Where it makes a site's atoms differ, the largest is given. An NQR line leaves out the hyperfine field of that order, which would split it.", "The remaining notes are on the crystal's structure and ground state.", "The ground state's moments on uranium are the spins alone, without the orbital moments that spin–orbit coupling brings. The real moments on uranium, and their order, may be quite different, or they may vanish.", "In our tests on UO₂, CeO₂ and CeF₃, the gap in r²SCAN+U was about 1 to 3 eV too narrow (against the measured gaps in Chen and Kaltsoyannis, J. Phys. Chem. C 126, 11426, 2022; Lukens et al., Chemical Science, 2023; and Itoh et al., Journal of Luminescence, 2009).", "With spin–orbit coupling a gap in r²SCAN+U is usually too narrow, so it needn't be nearer the real one than the gap without.", "r²SCAN+U can choose the wrong magnetic order, or give one to a crystal that really has none."], "caution": "The crystal's structure or ground state is in some doubt; see the notes after the results.", "structure": {"cell": {"a": 16.663, "b": 6.803, "c": 7.361, "beta": 107.56}, "sites": [["In", "4e", 0, 0.238, 0.25], ["U", "4c", 0.25, 0.25, 0], ["Cl", "8f", 0.0961, 0.0888, 0.9697], ["Cl", "8f", 0.1884, 0.416, 0.6369]], "relaxed_in": "r²SCAN+U (U = 1 eV on uranium)", "starting_structure": "a calculated one from the Alexandria database"}, "values": {"sites": {"In": {"Vzz_1e21_V_per_m2": -4.49, "asymmetry": 0.19, "isotope": "115In", "quadrupole_coupling_size_MHz": 83.7, "highest_NQR_line_MHz": 13.9}, "U": {"Vzz_1e21_V_per_m2": null}, "Cl1": {"Vzz_1e21_V_per_m2": -4.6, "asymmetry": 0.7, "Vzz_axis": "at 89° to its shortest bond (to U)", "isotope": "35Cl", "quadrupole_coupling_size_MHz": 9.09, "highest_NQR_line_MHz": 4.9}, "Cl2": {"Vzz_1e21_V_per_m2": 4.5, "asymmetry": 0.58, "Vzz_axis": "at 25° to its shortest bond (to U)", "isotope": "35Cl", "quadrupole_coupling_size_MHz": 8.88, "highest_NQR_line_MHz": 4.68}}}, "ground_state": {"method": "r²SCAN+U", "program": "dft", "energy_above_hull_meV_per_atom": 55, "magnetic_order": "ferromagnetic", "kind_of_order_is_decided_in_this_method": false}, "notes_on_the_results": {"notes": ["In 10²¹ V/m², Vzz comes out as −14.9 (asymmetry 0.59) at U. That isn't given as a value, since the f shell may be partly filled, and this calculation can't be relied on for which of its orbitals are filled.", "By Löwdin's projections, Cl1's p orbital along the axis of Vzz holds 1.89 electrons, and the two across it 1.77 each on average; Cl2's p orbital along the axis of Vzz holds 1.73 electrons, and the two across it 1.84 each on average. These counts move charge from anions to cations, so they compare only between sites with like neighbours, and to about 0.03 electron. In our tests an imbalance of under 0.2 electron followed the gradient poorly.", "The remaining notes are on the crystal's structure and ground state.", "The magnetic order is undecided, since the lowest states are too close to rank with confidence.", "The gap depends on the order: in r²SCAN+U and on the same k-points, another state, with opposed spins and no net moment, has a gap that is 0.07 eV wider.", "The electrons with a U may settle in several states, and this is the lowest that a search found in this cell."]}, "run_times": {"this_property": ["r²SCAN+U single point with electric field gradients (12 atoms, 100 k-points, spin-polarised): 81 s on 16 vCPUs (Intel Xeon).", "r²SCAN+U single point (12 atoms, 100 k-points, spin-polarised): 62 s on 16 vCPUs (Intel Xeon).", "Together these used 38 vCPU-minutes."]}}